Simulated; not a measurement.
{"material": "amorphous SiO₂/largely crystalline HfO₂ with an oxide layer of 75% Ga and 25% Y", "family": "dipole layers between amorphous silica and largely crystalline hafnia", "design": {"dopant": "Ga", "codopant": "Y", "share": 25}, "added_cations_1e14_per_cm2": {"Ga": 5.44, "Y": 1.81}, "method": "Learned potentials made this structure. NEP89 quenched the two films, and PET-MAD relaxed them, and then, with every mass set to 25 u, melted the middle of the stack at 5000 K, held it at 3200 K for 4.5 ps, cooled it to 1400 K in 9 ps and then to 100 K, and relaxed it. r²SCAN at 500 eV (PAW, Γ point, dipole correction) then relaxed it for up to 12 steps, towards 0.12 eV/Å. Atoms tagged 0 stayed where the potentials put them, and those tagged 2 moved as one body. The undoped stacks' and crystalline oxides' values were calculated beforehand in the DFT code, with the same PAW files. A threshold shift is the vacuum step of a blank, which is the same stack with a layer of HfO₂, less this stack's.", "check_against_measurements": "This method missed its check: for six elements, differences between mean shifts were 0.32 V off, where 0.25 was allowed and predicting no change gives 0.44. That supports a large change's direction, and not its size. The other quantities are unchecked. No measured shift was compared for Ga. Measured with Y alone, in other stacks: −0.14 V for 0.1 nm of its oxide, and −0.22 V for 0.7 nm (Zheng et al., IEEE Transactions on Electron Devices, 2022).", "limits": "There is no silicon channel, gate metal or fixed charge, and the layer was put at the interface by hand. The potentials have no explicit long-range electrostatics. PET-MAD's energies favour large dipoles more than r²SCAN's do, so it probably exaggerates differences between layers. The slab's free faces can set its gap. The melt's height is fixed by an assumed volume for each oxide, which the added thickness mostly repeats.", "note": "This is one small glass. Its step scatters from glass to glass by 0.6 to 1.2 V, depending on the layer, so only the mean of many is a prediction. A state's shares are as the DFT code divides it among the atoms, and another division would give other shares.", "zero_of_the_shifts": "The blank only adds HfO₂ to HfO₂, which should shift nothing, yet its vacuum step lies 0.26 ± 0.05 V from that of the stack with no layer, for an unknown cause. So the zero of these shifts is unsure by about that much, and those from the blank were mostly more negative than the measured ones. This layer's mean shift is negative from the blank and positive from the stack with no layer, so the calculation doesn't show which way it moves a threshold.", "threshold_shift_of_all_cells_V": {"mean": -0.03, "standard_error": 0.063, "cells": 128, "mean_from_the_stack_with_no_layer": 0.234}, "r2SCAN": {"vacuum_step_hafnia_less_silica_eV": -0.706, "slab_gap_eV": 3.72, "highest_filled_state_shares": {"O": 0.95, "Si": 0.0, "Hf": 0.05, "Ga": 0.0, "Y": 0.0}, "lowest_empty_state_shares": {"O": 0.58, "Si": 0.05, "Hf": 0.06, "Ga": 0.23, "Y": 0.08}, "threshold_shift_V": -1.222, "largest_force_left_eV_per_angstrom": 0.11, "dopants": {"Ga": {"effective_coordination_number": 3.91, "oxygen_bond_angstrom": 1.851, "share_of_its_oxygens_on_Si": 0.28, "share_of_its_oxygens_on_Hf": 0.61}, "Y": {"effective_coordination_number": 4.58, "oxygen_bond_angstrom": 2.214, "share_of_its_oxygens_on_Si": 0.3, "share_of_its_oxygens_on_Hf": 0.8}}, "Si_O_Si_bridges": 43, "oxygens_on_one_Si": 10, "O_O_bonds": 0}, "structure_from_the_learned_potentials": {"cell_angstrom": [10.5, 10.5, 29.0], "elements": "O O O O Si O O Si Si Si O O Si O O O O Si Si O O O O O Si Si O Si O O O O O Si Si Si O Si Si Si Si O O O O O O Si O O O O O O O O O O Si Si Si O O Si O O Si O O O Si O O O O O Hf O O Hf O O O O Hf O O O O O O O Hf O Hf O Hf O O Hf O O Hf Hf Hf Hf O Hf Hf O O Hf O O Hf O O O O O O Hf Hf O Hf O O O O O Hf Hf Hf O O Hf O Hf O O Hf O O O O Ga O O Y O O Ga O O Ga Ga Ga Ga O O O O O Y", "tags": "10110100000110001001000101100101011111111000110110010101111011101001000121111222212212211111221112221112111221121212212121112112121222221221122211111111111111111111", "positions_angstrom": [[2.514, 8.098, 9.447], [8.428, 9.501, 7.53], [1.28, 2.475, 9.721], [9.686, 6.937, 14.839], [6.46, 1.243, 6.053], [8.361, 7.565, 12.263], [7.334, 5.438, 5.77], [0.918, 10.482, 6.567], [5.293, 10.36, 8.298], [8.407, 6.592, 6.228], [3.147, 2.494, 6.136], [6.844, 5.905, 14.777], [7.138, 8.177, 11.398], [2.041, 4.934, 6.106], [6.105, 4.55, 8.02], [6.341, 0.931, 7.646], [5.365, 0.134, 9.864], [0.314, 2.493, 8.38], [7.405, 8.448, 8.225], [1.174, 10.09, 10.609], [0.814, 1.424, 7.29], [8.409, 8.034, 5.398], [5.873, 8.886, 7.836], [4.844, 5.244, 10.231], [0.693, 5.272, 6.974], [6.123, 0.124, 13.018], [5.314, 1.259, 12.114], [3.574, 0.929, 6.181], [9.287, 2.164, 8.773], [4.955, 2.712, 9.827], [3.861, 0.274, 7.657], [5.121, 9.718, 13.898], [2.281, 0.068, 5.669], [1.176, 9.071, 9.354], [4.923, 2.908, 15.295], [2.159, 5.328, 12.158], [6.174, 4.772, 12.508], [1.446, 6.845, 9.597], [8.881, 1.948, 10.366], [7.044, 4.559, 13.891], [0.189, 0.023, 11.844], [7.872, 6.982, 7.721], [10.147, 10.115, 5.619], [5.003, 0.852, 5.383], [6.846, 9.656, 11.932], [0.167, 7.853, 9.859], [0.218, 3.897, 7.639], [5.751, 1.542, 10.598], [1.088, 1.402, 12.312], [9.927, 5.966, 6.203], [1.153, 6.205, 8.202], [5.789, 7.25, 11.636], [7.592, 0.254, 5.393], [10.35, 9.653, 13.185], [3.555, 4.084, 8.147], [7.306, 2.023, 10.523], [3.685, 5.841, 12.53], [8.629, 4.327, 13.633], [0.907, 2.737, 11.285], [6.264, 4.364, 6.388], [5.164, 5.764, 11.726], [9.378, 0.545, 11.048], [1.856, 5.728, 10.633], [4.898, 4.13, 9.06], [9.804, 3.054, 11.215], [6.743, 2.852, 5.938], [3.355, 4.049, 6.521], [1.919, 3.7, 12.091], [0.94, 9.397, 7.771], [4.732, 4.597, 5.833], [8.635, 9.6, 5.92], [7.493, 8.346, 9.831], [4.553, 9.647, 21.801], [8.498, 0.902, 19.967], [0.685, 4.825, 15.571], [7.897, 4.385, 19.795], [6.94, 7.33, 16.048], [7.322, 0.9, 23.561], [2.024, 9.645, 21.595], [0.782, 2.647, 23.184], [7.321, 7.903, 23.573], [1.059, 5.934, 13.132], [7.321, 4.396, 23.567], [4.878, 4.401, 23.61], [4.681, 0.84, 18.224], [4.878, 7.895, 23.612], [4.557, 2.649, 21.796], [5.915, 8.023, 19.595], [3.238, 0.977, 19.793], [5.957, 0.753, 19.77], [1.576, 8.202, 15.583], [9.539, 0.439, 16.007], [6.027, 2.648, 23.19], [9.8, 9.646, 21.804], [4.098, 4.43, 18.064], [4.41, 4.19, 16.121], [7.142, 2.5, 19.448], [4.88, 0.899, 23.612], [7.273, 6.156, 21.612], [6.025, 9.647, 23.193], [0.579, 4.584, 19.765], [5.326, 2.906, 18.633], [9.728, 0.887, 18.169], [0.776, 6.148, 23.186], [1.509, 2.876, 19.525], [1.925, 9.824, 19.422], [0.053, 2.698, 17.859], [3.438, 7.897, 22.081], [6.021, 6.148, 23.193], [1.278, 1.828, 15.272], [0.984, 10.231, 17.556], [8.686, 7.899, 22.094], [3.152, 4.389, 19.935], [7.271, 9.649, 21.608], [7.141, 6.236, 19.478], [4.556, 6.149, 21.793], [10.134, 4.401, 23.614], [0.644, 0.955, 19.721], [2.075, 7.9, 23.559], [5.515, 5.865, 18.375], [9.802, 6.151, 21.8], [1.599, 6.27, 19.492], [7.185, 9.641, 19.444], [3.493, 9.615, 17.999], [3.442, 4.398, 22.078], [2.45, 10.28, 14.277], [5.098, 1.563, 16.25], [2.028, 2.65, 21.595], [8.791, 9.495, 18.131], [2.075, 4.394, 23.552], [4.379, 7.772, 18.298], [3.443, 0.898, 22.078], [8.689, 4.399, 22.093], [10.135, 0.899, 23.613], [9.804, 2.651, 21.8], [0.78, 9.645, 23.185], [0.655, 8.174, 19.607], [8.692, 0.898, 22.09], [2.075, 0.895, 23.549], [7.798, 8.809, 15.076], [0.818, 10.225, 15.601], [2.025, 6.154, 21.599], [10.132, 7.896, 23.617], [7.277, 2.653, 21.606], [2.523, 3.09, 17.708], [9.033, 8.35, 13.74], [3.892, 2.644, 14.063], [2.948, 6.247, 17.932], [3.642, 8.473, 14.616], [7.235, 0.845, 13.88], [8.436, 7.801, 20.02], [0.654, 6.69, 16.072], [4.966, 7.718, 16.244], [0.194, 6.562, 17.804], [10.085, 5.28, 14.035], [2.519, 1.556, 13.921], [1.1, 3.24, 16.46], [9.61, 7.88, 18.535], [6.397, 3.309, 14.696], [6.115, 9.883, 17.648], [7.875, 1.809, 17.712], [3.148, 7.895, 19.948], [7.97, 6.868, 17.691], [7.308, 0.477, 15.937]]}, "structure_after_r2SCAN": {"cell_angstrom": [10.5, 10.5, 29.0], "elements": "O O O O Si O O Si Si Si O O Si O O O O Si Si O O O O O Si Si O Si O O O O O Si Si Si O Si Si Si Si O O O O O O Si O O O O O O O O O O Si Si Si O O Si O O Si O O O Si O O O O O Hf O O Hf O O O O Hf O O O O O O O Hf O Hf O Hf O O Hf O O Hf Hf Hf Hf O Hf Hf O O Hf O O Hf O O O O O O Hf Hf O Hf O O O O O Hf Hf Hf O O Hf O Hf O O Hf O O O O Ga O O Y O O Ga O O Ga Ga Ga Ga O O O O O Y", "tags": "10110100000110001001000101100101011111111000110110010101111011101001000121111222212212211111221112221112111221121212212121112112121222221221122211111111111111111111", "positions_angstrom": [[2.534, 8.145, 9.425], [8.428, 9.501, 7.53], [1.268, 2.558, 9.719], [9.712, 7.285, 14.755], [6.46, 1.243, 6.053], [8.335, 7.729, 12.272], [7.334, 5.438, 5.77], [0.918, 10.482, 6.567], [5.293, 10.36, 8.298], [8.407, 6.592, 6.228], [3.147, 2.494, 6.136], [6.84, 6.279, 14.66], [7.116, 8.304, 11.384], [2.041, 4.934, 6.106], [6.105, 4.55, 8.02], [6.341, 0.931, 7.646], [5.363, 0.139, 9.857], [0.314, 2.493, 8.38], [7.405, 8.448, 8.225], [1.155, 10.144, 10.584], [0.814, 1.424, 7.29], [8.409, 8.034, 5.398], [5.873, 8.886, 7.836], [4.887, 5.268, 10.203], [0.693, 5.272, 6.974], [6.089, 0.274, 12.982], [5.21, 1.337, 12.063], [3.574, 0.929, 6.181], [9.287, 2.164, 8.773], [4.906, 2.706, 9.784], [3.861, 0.274, 7.657], [5.11, 9.864, 13.864], [2.281, 0.068, 5.669], [1.177, 9.094, 9.359], [4.916, 3.396, 15.19], [2.201, 5.431, 12.12], [6.281, 4.968, 12.446], [1.496, 6.867, 9.572], [8.842, 2.013, 10.353], [7.121, 4.889, 13.856], [0.188, 0.159, 11.805], [7.872, 6.982, 7.721], [10.147, 10.115, 5.619], [5.003, 0.852, 5.383], [6.837, 9.791, 11.919], [0.208, 7.853, 9.875], [0.218, 3.897, 7.639], [5.718, 1.567, 10.566], [1.052, 1.529, 12.24], [9.927, 5.966, 6.203], [1.153, 6.205, 8.202], [5.758, 7.383, 11.549], [7.592, 0.254, 5.393], [10.345, 9.865, 13.183], [3.555, 4.084, 8.147], [7.264, 2.07, 10.492], [3.732, 5.893, 12.472], [8.705, 4.653, 13.638], [0.848, 2.86, 11.264], [6.264, 4.364, 6.388], [5.196, 5.869, 11.669], [9.354, 0.619, 11.022], [1.957, 5.731, 10.56], [4.898, 4.13, 9.06], [9.743, 3.156, 11.169], [6.743, 2.852, 5.938], [3.355, 4.049, 6.521], [1.838, 3.815, 12.125], [0.94, 9.397, 7.771], [4.732, 4.597, 5.833], [8.635, 9.6, 5.92], [7.52, 8.426, 9.824], [4.434, 10.274, 21.653], [8.401, 1.513, 19.811], [0.754, 5.298, 15.512], [7.807, 5.0, 19.66], [6.811, 7.724, 15.922], [7.202, 1.528, 23.413], [1.904, 10.272, 21.447], [0.662, 3.274, 23.035], [7.202, 8.53, 23.424], [1.111, 6.179, 13.0], [7.202, 5.023, 23.419], [4.759, 5.028, 23.461], [4.563, 1.453, 18.115], [4.759, 8.522, 23.464], [4.438, 3.276, 21.648], [5.811, 8.621, 19.487], [3.117, 1.602, 19.666], [5.861, 1.384, 19.635], [1.468, 8.689, 15.537], [9.481, 0.995, 15.836], [5.907, 3.275, 23.042], [9.681, 10.274, 21.656], [4.014, 5.024, 17.891], [4.378, 4.717, 15.942], [7.061, 3.115, 19.285], [4.76, 1.527, 23.464], [7.153, 6.783, 21.464], [5.906, 10.274, 23.045], [0.514, 5.141, 19.61], [5.26, 3.531, 18.476], [9.647, 1.475, 18.024], [0.657, 6.775, 23.038], [1.45, 3.432, 19.384], [1.812, 10.407, 19.285], [0.024, 3.246, 17.694], [3.319, 8.525, 21.932], [5.902, 6.776, 23.045], [1.32, 2.285, 15.138], [0.876, 10.777, 17.424], [8.566, 8.526, 21.946], [3.07, 5.007, 19.762], [7.152, 10.276, 21.46], [7.037, 6.84, 19.347], [4.436, 6.777, 21.645], [10.014, 5.028, 23.466], [0.539, 1.533, 19.587], [1.956, 8.528, 23.411], [5.423, 6.454, 18.238], [9.682, 6.778, 21.652], [1.502, 6.844, 19.351], [7.075, 10.253, 19.308], [3.391, 10.213, 17.885], [3.322, 5.026, 21.93], [2.462, 10.693, 14.218], [4.995, 2.062, 16.144], [1.909, 3.277, 21.447], [8.668, 10.096, 17.961], [1.956, 5.022, 23.404], [4.291, 8.385, 18.187], [3.324, 1.525, 21.93], [8.57, 5.027, 21.944], [10.015, 1.526, 23.464], [9.685, 3.278, 21.652], [0.661, 10.272, 23.037], [0.547, 8.777, 19.458], [8.572, 1.526, 21.942], [1.955, 1.523, 23.401], [7.77, 9.171, 15.022], [0.736, 10.721, 15.472], [1.906, 6.781, 21.451], [10.013, 8.523, 23.468], [7.158, 3.281, 21.458], [2.539, 3.553, 17.579], [8.97, 8.638, 13.7], [3.95, 3.095, 13.908], [2.835, 6.832, 17.758], [3.492, 8.804, 14.553], [7.161, 1.115, 13.774], [8.329, 8.423, 19.867], [0.618, 7.141, 16.035], [4.864, 8.191, 16.154], [0.054, 7.105, 17.732], [10.141, 5.653, 13.981], [2.612, 1.953, 13.851], [1.137, 3.689, 16.325], [9.505, 8.488, 18.389], [6.462, 3.674, 14.713], [5.983, 10.454, 17.554], [7.801, 2.401, 17.553], [3.036, 8.482, 19.802], [7.872, 7.435, 17.561], [7.254, 0.952, 15.857]]}, "run_times": ["melt and quench of 2 cells with the learned potential PET-MAD, 64 runs (164 atoms): 2,656 to 9,174 s each on 4 vCPUs (AMD EPYC, Intel Xeon).", "r²SCAN relaxation, 128 runs (164 atoms): 116 to 869 s each on 16 vCPUs (AMD EPYC, Intel Xeon).", "HSE06 single point, 4 runs (164 atoms): 796 to 1,583 s each on 16 vCPUs (Intel Xeon)."]}